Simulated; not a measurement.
{"formula": "Sc6CoPt5", "space_group": "Cmmm", "property": "electric field gradients and quadrupole couplings", "method": {"name": "r²SCAN", "program": "our DFT code", "known_error": "In our tests on 74 crystals, none a known magnet or with a U, 83 quadrupole couplings lay typically 10% from the measured ones, but small ones can be far off, and in four salts with nearly degenerate d orbitals Fe's Mössbauer splittings were mostly 1.6 to 3 times too large."}, "notes": ["The gradients are for atoms at rest. Vzz is the tensor's principal value of largest size. A coupling is the size of eQVzz/h, for the isotope's tabulated quadrupole moment Q (Stone, IAEA, INDC(NDS)-0833, 2021). A site's number counts its element's sites in the structure's order. The gradients are calculated with harder PAW data than usual, which can change the gradients at elements other than Pt by about a tenth.", "Spin–orbit coupling is left out, which can move the gradients at and beside Pt. In our tests it moved some heavy elements' by next to nothing, and Bi's in Bi₂Se₃ by over half.", "The gradients are those of the magnetic state, whose order, uneven filling of the orbitals or slight distortion can give a site a gradient or an asymmetry that the structure's symmetry forbids. Where it makes a site's atoms differ, the largest is given. An NQR line leaves out the hyperfine field of that order, which would split it.", "The remaining notes are on the crystal's structure and ground state.", "r²SCAN puts the magnetic metals Cr, Fe and Co too low in energy beside many of their compounds, so one that has been made can seem unstable, most of all where that element is among its competing phases.", "r²SCAN can give a metal moments that are too large, or that the real one lacks, and can choose the wrong order."], "caution": "Some of these results are doubtful; see the notes after them.", "structure": {"cell": {"a": 4.617, "b": 13.871, "c": 6.533}, "sites": [["Sc", "4k", 0, 0, 0.2478], ["Sc", "8n", 0, 0.335, 0.2484], ["Co", "2b", 0.5, 0, 0], ["Pt", "2c", 0.5, 0, 0.5], ["Pt", "4i", 0, 0.1634, 0], ["Pt", "4j", 0, 0.1704, 0.5]], "relaxed_in": "r²SCAN", "starting_structure": "a calculated one from the Alexandria database"}, "values": {"sites": {"Sc1": {"Vzz_1e21_V_per_m2": -0.41, "asymmetry": 0.32, "isotope": "45Sc", "quadrupole_coupling_size_MHz": 2.18, "highest_NQR_line_MHz": 0.463}, "Sc2": {"Vzz_1e21_V_per_m2": 0.24, "asymmetry": 0.16, "isotope": "45Sc", "quadrupole_coupling_size_MHz": 1.3, "highest_NQR_line_MHz": 0.278}, "Co": {"Vzz_1e21_V_per_m2": -0.44, "asymmetry": 0.41, "isotope": "59Co", "quadrupole_coupling_size_MHz": 4.46, "highest_NQR_line_MHz": 0.939}}}, "ground_state": {"method": "r²SCAN", "program": "our DFT code", "energy_above_hull_meV_per_atom": 3, "magnetic_order": "antiferromagnetic"}, "notes_on_the_results": {"notes": ["At Pt1, a coarser mesh of k-points changes the gradient by 6%.", "At Pt3, a coarser mesh of k-points changes the gradient by 6%.", "By Löwdin's projections, Pt1's d orbitals hold 9.02 electrons, and dxy + dx²−y² − (dxz + dyz)/2 − dz² is +0.05, with z along the axis of Vzz; Pt2's d orbitals hold 9.01 electrons, and dxy + dx²−y² − (dxz + dyz)/2 − dz² is −0.03, with z along the axis of Vzz; Pt3's d orbitals hold 9.06 electrons, and dxy + dx²−y² − (dxz + dyz)/2 − dz² is 0.00, with z along the axis of Vzz. These counts move charge from anions to cations, so they compare only between sites with like neighbours, and to about 0.03 electron. A positive imbalance makes Vzz more positive, but uneven p orbitals, which aren't counted, often outweigh it.", "The gradient at Pt1, Pt2 and Pt3 is what is left of large parts that cancel. In our repeats of gradients over 0.3 × 10²¹ V/m² that passed our other checks, our DFT code's and VASP's sizes differed by over a quarter at 3 of 36 sites of Pd and 12 of 55 of Pt.", "At Sc1, Sc2 and Co, a coarser mesh of k-points may change the gradient by up to a quarter, or by 0.04 × 10²¹ V/m² where it is small."]}, "run_times": {"this_property": ["Our DFT code, r²SCAN single point with electric field gradients, 2 runs (24 atoms, spin-polarised, 800 eV cutoff): 3.6 min (216 k-points) and 9.1 min (480 k-points) on 16 vCPUs (AMD EPYC).", "Our DFT code, r²SCAN single point (24 atoms, 216 k-points, spin-polarised): 1.9 min on 16 vCPUs (AMD EPYC).", "Together these used 3.9 vCPU-hours."]}}